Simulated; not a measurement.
{"formula": "CoTiO3", "space_group": "R-3", "property": "the optical frequencies, with the atoms that move in each", "method": {"name": "lattice dynamics at Γ, starting from the crystal as relaxed in vdW-DF-cx", "program": "VASP 6.6.1", "run_in": "vdW-DF-cx", "as_run": ["VASP calculated the vibrations at Γ from displacements in vdW-DF-cx, for the relaxed crystal, in its magnetic order."], "in_general": "The harmonic frequencies at the zone centre of the primitive cell are calculated in the ground state's own method and magnetic order, for a metal or an insulator. They leave out the longitudinal shift, anharmonicity and the rest of the zone, so they can't show that a crystal is stable. Against 15 or more crystals' measurements, r²SCAN's and HSE06's highest frequency was typically 2 or 3% off, more if soft. Our DFT code gives the force constants, or VASP the forces on displaced atoms, from which our own scripts take them. The scripts impose the crystal's symmetry and the acoustic sum rule, and find the modes.", "caveats": ["The ground state's runs didn't search the filling of the open d or f shell, so a state of lower energy, perhaps with a gap, may have been missed."]}, "notes": ["VASP calculated the vibrations at Γ from displacements in vdW-DF-cx, for the relaxed crystal, in its magnetic order."], "values": {"lowest_optical_vibration_at_Γ_in_cm⁻¹": 119, "highest_vibration_at_Γ_without_the_longitudinal_shift_in_cm⁻¹": 649}, "structure": {"cell": {"a": 5.004, "c": 13.836}, "sites": [["Co", "6c", 0, 0, 0.1497], ["Ti", "6c", 0, 0, 0.3542], ["O", "18f", 0.0183, 0.3639, 0.9198]], "relaxed_in": "vdW-DF-cx", "starting_structure": "a measured one from the Crystallography Open Database"}, "notes_on_the_results": {"notes": ["Optical vibrations at Γ in cm⁻¹, each with the element that has the largest share of its kinetic energy: 119 (×2, 87% Co), 171 (92% Co), 214 (89% Ti), 232 (×2, 46% Co), 266 (49% O), 268 (×2, 95% O), 293 (×2, 79% O), 328 (×2, 56% Ti), 346 (54% O), 370 (99% O), 404 (×2, 94% O), 435 (×2, 73% O), 457 (95% O), 466 (70% O), 511 (×2, 88% O), 591 (×2, 87% O), 636 (96% O), 649 (99% O).", "Each element's frequency in cm⁻¹, if one of its atoms moved in every primitive cell, all in step, with the other atoms held, as a root mean square over sites and directions: Co 193, Ti 321 and O 435. The root mean square of all the frequencies at Γ, with the three acoustic ones as zero, is 376 cm⁻¹."]}, "run_times": {"this_calculation": ["VASP, vdW-DF-cx forces in one displaced cell for Γ phonons, 10 runs (20 atoms, 500 k-points, spin-polarised): 69 min to 2.7 h each on 16 vCPUs, summing to 19 h."]}}